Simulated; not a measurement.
{"fragment": "SiH", "formula": "SiH", "face": "Mo(110)", "about": "Part of a network of reactions for the thermal atomic layer deposition of Mo on itself. The slab was cut from the crystal at rev-vdW-DF2's lattice (a = 3.149 Å), and is 6.7 Å thick, with its lowest 50% of atoms held. In rev-vdW-DF2's tests of this slab with Cl, CO and an adatom, a finer k-mesh than the energies' moved an energy of adsorption by up to 0.03 eV (1.5%), a wider cell (where the site was the same) by 0.02 eV (0.8%), and more held layers by 0.02 eV (0.9%), where the percentages are of those energies' mean size. ", "method": "Plane-wave PAW DFT. rev-vdW-DF2 made the structures and vibrations, from starts that learned potentials proposed, and r²SCAN+rVV10, optB88-vdW and RPBE are single points on those structures. optB88-vdW is close kin to rev-vdW-DF2, so their agreement shows little, and RPBE has no dispersion, so it binds large fragments too weakly. A star marks what is adsorbed. Each fragment is alone in its cell on a clean face, where a film that grows is crowded and rough. Energies are electronic, with no zero-point energy unless they say so. The slab is Mo64, with its lowest 32 atoms held, in a cell of 1.12 nm² by 22.5 Å, with a dipole correction. Its k-mesh is 2×2 shifted for structures and 3×3 for energies, which are extrapolated from a Gaussian smearing of 0.2 eV. Each energy had a search for lower electronic states. rev-vdW-DF2's also tested for a magnet, and the other methods have spin only where it found one. Free molecules and solids were relaxed in rev-vdW-DF2 too, in cells and meshes of their own, and each method has one cutoff for them and the slab. Atoms count as bonded within 1.22 times the sum of their covalent radii plus 0.1 Å, and hollows of different stacking aren't told apart. Wavenumbers are with the slab held still, so by the reduced mass the stretch of a bond to one of its atoms is too low, by up to about half where that atom is much the lighter.", "search": "The learned potential PET-MAD relaxed 32 starts, which were made by docking it at random sites. It then tried 16 changes to the lowest. Another learned potential relaxed 48 more starts. DFT relaxed 2 of the proposed structures.", "known_errors": ["Against 9 binding energies of H, O and small molecules on Ru, Rh and Ir, derived from measurements, the mean absolute error was 0.33 eV (29% of the mean size) in rev-vdW-DF2, 0.49 (43%) in r²SCAN+rVV10, 0.33 (29%) in optB88-vdW and 0.29 (25%) in RPBE. In rev-vdW-DF2, all of them were too strong. RPBE's error is mostly that of NH₃ and two alkanes, which it binds too weakly or not at all. In rev-vdW-DF2, 7 differences between them of over 0.2 eV (0.61 on average) were 25% off, and 100% had the right sign. So rev-vdW-DF2 missed our pass mark (0.2 eV and 25%, with differences under 50% off and 85% right in sign). Trends between faces are barely tested. No measured case had a halogen, a precursor or a large ligand, or was on Mo or a compound.", "A random 75 early fragments were searched again, about three times as hard and from another seed. In rev-vdW-DF2 that found a state over 0.1 eV lower (3% of a mean formation energy) in 6 of them, by at most 0.8 eV. The larger ones among them had had about 50 to 65 starts on PET-MAD, where later ones have 112."], "first_starts_that_became_something_else_on_PET-MAD": {"H* + Si*": 18}, "formation_energy_eV": {"reaction": "SiH4(g) → SiH* + 1.5 H2(g)", "rev-vdW-DF2": -1.5, "r²SCAN+rVV10": -1.63, "optB88-vdW": -1.39, "RPBE": -1.2, "range": "0.43 eV, 30% of their mean size (0.24 eV without RPBE)", "signs": "agree"}, "in_rev-vdW-DF2": {"bonded": "Si to 4 Mo", "bonds_to_the_slab_Å": {"Si1–Mo(s)": [2.46, 2.47, 2.8, 2.8]}, "own_bonds_Å": {"Si1–H2": 1.5}, "bader_charge_e": -0.33, "bader_charges_e": {"Si1": 0.29, "H2": -0.62}, "work_function_eV": {"clean": 4.84, "with_it": 4.88}, "d_band_centre_of_the_bonded_atoms_when_clean_eV": -0.21, "largest_move_of_a_slab_atom_Å": 0.09, "wavenumbers_cm-1": "134 235 346 442 444 2080", "poses_and_their_eV_above_it_on_the_structures_mesh": [["Si to 4 Mo", 0.0], ["Si to 4 Mo; H to 1 Mo", 0.36]], "structure_Å": "Si1 0.00 0.00 1.82; H2 0.00 0.00 3.32; Mo(s) -0.96 -1.35 0.00; Mo(s) -1.79 1.27 0.09; Mo(s) 1.79 -1.27 0.09; Mo(s) 0.96 1.35 0.00"}, "run_times": ["a search for a fragment's poses with the learned potential PET-MAD (66 atoms): 51 s on 16 vCPUs (AMD EPYC).", "relaxations with a learned potential, and not DFT (66 atoms): 6 s on one shared H100.", "rev-vdW-DF2 relaxation of a slab, 3 runs (64 to 66 atoms): 29 to 38 s each on 16 vCPUs (AMD EPYC).", "rev-vdW-DF2 single point on a slab, with a search for lower electronic states, 3 runs (64 to 66 atoms): 19 to 291 s each on 16 vCPUs (AMD EPYC).", "r²SCAN+rVV10 single point on a slab, with a search for lower electronic states, 2 runs (64 to 66 atoms): 115 to 123 s each on 16 vCPUs (AMD EPYC).", "optB88-vdW single point on a slab, with a search for lower electronic states, 2 runs (64 to 66 atoms): 32 to 37 s each on 16 vCPUs (AMD EPYC).", "RPBE single point on a slab, with a search for lower electronic states, 2 runs (64 to 66 atoms): 30 to 32 s each on 16 vCPUs (AMD EPYC).", "rev-vdW-DF2 force constants of an adsorbate by finite differences in the DFT code (66 atoms): 123 s on 16 vCPUs (AMD EPYC)."]}